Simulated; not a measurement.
{"property": "adsorption energy", "adsorbate": "Ta(NtBu)(NEt2)3", "adsorbate_name": "(tert-butylimido)tris(diethylamido)tantalum", "adsorbate_formula": "C16H39N4Ta", "surface": "bare C54-TiSi₂(001)", "series": ["Adsorption of compounds of Ta on bare C54-TiSi₂(001), changing the ligands"], "definition": "The energy of the slab with one adsorbate, less those of the relaxed clean slab and the free adsorbate, so that a negative one means binding. It has no zero-point, thermal or spin–orbit term.", "method": "Plane-wave PAW DFT, with a dipole correction and Gaussian smearing of 0.2 eV, extrapolated to none. r²SCAN+rVV10 relaxed the slabs at a cutoff of 570 eV with a shifted 2×2 mesh, and their energies are single points with a Γ-centred 3×3 mesh. rev-vdW-DF2, vdW-DF2 and optB88-vdW each relaxed the lowest structure and its references again, with no search of its own (so a looser form may be lower in it) and with the slab scaled to its own lattice, at 510 eV (570 for vdW-DF2 and optB88-vdW). The free adsorbate is in a box, at Γ with 0.01 eV of smearing, relaxed from a conformer that the learned potential OrbMol chose. The DFT code's cutoffs are the middle of a smooth edge, and its single points have its search for lower electronic states. The slab's runs have no spin.", "slab": "The slab was cut from the bulk crystal, with 4 atomic layers. The lowest 2 are held at the bulk's places. Its cell has 32 Ti and 64 Si, and one adsorbate on one side, which is 0.64 per nm².", "search": "The learned potential PET-MAD with D3 and another learned potential proposed poses from 240 starts and 48 further moves. DFT took a few steps in 10 trials, and went on to relax 3. The search was for the whole molecule, and didn't look for its reactions, whose products may lie much lower. Starts were put in contact, so a barrier may lie between the gas and a structure here.", "known_errors": "This sort of face wasn't checked against measurements. On others r²SCAN+rVV10 mostly bound small adsorbates too strongly, with mean errors of 23% for atoms, radicals and CO on bare metals, 31% for other molecules there and 41% on bare conducting compounds. Against the RPA on its own structures, on Cu, Ru, Mo and TiN, r²SCAN+rVV10 bound molecules more strongly by 0.42 eV on average (44%, in 38 cases), and atoms and radicals by 0.45 eV (12%, in 17). rev-vdW-DF2 did so by 21% and 13%. In 70 random cases, two searches that were at least as thorough as this one differed by over 0.05 eV in five (by up to 1.2 eV, or about 50%), and in a sixth only one of them found a minimum with the molecule whole. So a lower structure is missed in a few per cent or more. In 25 cases, 1.3 to 2 times the area moved the energy by 0.02 eV on average (1%), and 0.19 at most. On ten metallic faces two more held layers moved CO's and O's energies by 0.06 eV on average (2%), and by 0.13 at most.", "notes": ["This four-layer slab takes a slight (2×1) distortion, which is calculated and not a measured one.", "The energies here count from a higher, metastable form."], "doubts": ["Some of these results are doubtful; see the notes after them."], "adsorption_energy_eV": {"r²SCAN+rVV10": -2.6, "rev-vdW-DF2": -2.36, "vdW-DF2": null, "optB88-vdW": null}, "why_null": {"vdW-DF2": "The slab doesn't keep its form in that functional, where atoms of the clean one moved by up to 1.6 Å.", "optB88-vdW": "The slab doesn't keep its form in that functional, where atoms of the clean one moved by up to 1.3 Å."}, "agreement": "The 2 functionals agree on the sign. They span 0.24 eV, or 9% of r²SCAN+rVV10's value.", "lower_product_from_another_start": {"about": "So in r²SCAN+rVV10 the whole adsorbate is at best metastable. The barrier to this wasn't calculated and may be high, and other products may lie lower.", "binding": "It is split into C12H29N3Ta (bonded to the surface's Si and Ti) and C4H10N (bonded to the surface's Si and Ti). Within the adsorbate 1 Ta–N bond opened. Within the slab 3 Si–Si and 4 Si–Ti bonds opened and 1 Si–Ti and 3 Si–Si bonds formed.", "energy_from_the_same_zero_eV": {"r²SCAN+rVV10": -3.26, "rev-vdW-DF2": -3.07, "vdW-DF2": null, "optB88-vdW": null}, "why_null": {"vdW-DF2": "The slab doesn't keep its form in that functional, where atoms of the clean one moved by up to 1.6 Å.", "optB88-vdW": "The slab doesn't keep its form in that functional, where atoms of the clean one moved by up to 1.3 Å."}}, "in_r²SCAN+rVV10": {"geometry": {"about": "A bond here is a distance within 0.4 Å of the sum of two covalent radii, or 0.3 Å with H.", "binding": "2 of its N are each bonded to 1 Ti of the surface; its Ta is bonded to 2 Si of the surface; 1 of its H is bonded to 1 Ti of the surface; 1 of its C is bonded to 1 Ti of the surface. Within the slab 3 Si–Si and 4 Si–Ti bonds opened and 3 Si–Ti and 4 Si–Si bonds formed.", "bonds_to_the_surface": {"adsorbate N (which had bonds to 2 C and 1 Ta) to surface Ti": {"ang": [2.09, 2.11], "bond_index_ICOBI": [0.59, 0.53]}, "adsorbate Ta (which had bonds to 4 N) to surface Si": {"ang": [2.78, 2.89], "bond_index_ICOBI": [0.36, 0.32]}, "adsorbate H (which had bonds to 1 C) to surface Ti": {"ang": [2.15], "bond_index_ICOBI": [0.05]}, "adsorbate C (which had bonds to 1 C and 3 H) to surface Ti": {"ang": [2.69], "bond_index_ICOBI": [0.09]}}, "height_of_its_lowest_C_over_the_outermost_Si_and_Ti_ang": 2.19, "its_most_changed_bonds_free_and_adsorbed_ang": {"Ta–N": [[2.0, 2.403], [1.984, 2.287], [2.015, 2.037], [1.782, 1.79]], "C–N": [[1.457, 1.485], [1.461, 1.489], [1.46, 1.487], [1.461, 1.487]], "C–H": [[1.099, 1.081], [1.092, 1.107], [1.1, 1.088], [1.099, 1.092]]}, "largest_move_in_the_slab_but_for_H_ang": {"Si": 1.61}, "shortest_distance_to_its_periodic_images_ang": 2.6}, "parts_of_the_energy_eV": {"straining_the_slab": 0.94, "straining_the_adsorbate": 4.4, "between_its_periodic_images_without_the_slab": -0.07, "joining_the_two_in_those_shapes": -7.87}, "rVV10's_term_within_the_whole_eV": -1.48, "bader_charges_e": {"net_on_the_adsorbate's_atoms": -0.41, "at_its_closest_bonds_before_and_after": {"adsorbate N (which had bonds to 2 C and 1 Ta)": [-1.25, -1.24], "adsorbate Ta (which had bonds to 4 N)": [2.5, 2.25], "surface Si": [-0.66, -0.76], "adsorbate H (which had bonds to 1 C)": [-0.01, -0.05]}}, "dipole_of_the_free_adsorbate_debye": 1.63, "work_function_clean_and_covered_eV": [3.84, 3.11], "d_band_centre_of_the_clean_site_from_the_fermi_level_eV": {"Ti": 0.97}, "structure": {"about": "In Å, from the slab's nearest atom, with z along the outward normal.", "cell_ang": [[12.547, 0.0, 0.0], [-1.763, 12.492, 0.0], [0.0, 0.0, 30.0]], "adsorbate": ["Ta 1.74 -1.59 2.21", "C 0.97 -5.19 3.93", "C 0.06 -4.03 3.50", "C -0.91 -4.58 2.44", "C -0.76 -3.58 4.72", "N 0.83 -2.93 2.99", "H 1.61 -5.51 3.10", "H 0.35 -6.05 4.23", "H 1.60 -4.92 4.78", "H -1.61 -5.29 2.88", "H -0.30 -5.15 1.72", "H -1.48 -3.77 1.98", "H -1.55 -2.88 4.43", "H -0.12 -3.10 5.46", "H -1.23 -4.45 5.19", "C 4.74 -4.78 3.16", "C 3.88 -3.53 3.27", "N 3.73 -2.70 2.05", "C 4.83 -1.70 1.93", "C 6.21 -2.02 2.50", "H 5.75 -4.59 2.81", "H 4.28 -5.51 2.48", "H 4.81 -5.25 4.15", "H 4.26 -2.88 4.07", "H 2.89 -3.83 3.57", "H 4.51 -0.75 2.36", "H 4.97 -1.47 0.87", "H 6.20 -2.19 3.58", "H 6.83 -1.13 2.33", "H 6.69 -2.88 2.02", "C -0.56 2.45 2.73", "C 0.30 1.19 2.83", "N -0.09 -0.04 2.09", "C -1.19 -0.73 2.81", "C -2.54 -0.03 2.94", "H -0.13 3.20 3.41", "H -1.60 2.31 3.01", "H -0.54 2.87 1.72", "H 0.38 0.92 3.89", "H 1.30 1.47 2.49", "H -1.35 -1.68 2.29", "H -0.83 -0.98 3.81", "H -2.85 0.44 2.01", "H -3.29 -0.78 3.21", "H -2.55 0.72 3.74", "C 1.42 -0.38 6.14", "C 2.32 -1.20 5.21", "N 2.47 -0.65 3.86", "C 3.20 0.62 3.87", "C 4.53 0.63 4.63", "H 1.40 -0.83 7.13", "H 0.40 -0.35 5.76", "H 1.77 0.65 6.25", "H 1.91 -2.20 5.12", "H 3.30 -1.30 5.68", "H 3.38 0.91 2.83", "H 2.57 1.42 4.29", "H 5.06 1.56 4.39", "H 4.38 0.60 5.71", "H 5.17 -0.20 4.35"], "nearest_atoms_of_the_slab": ["Ti 0.00 0.00 0.00", "Ti 3.50 -3.11 -0.01", "Ti -0.96 -4.57 -0.25", "Si 6.16 0.06 -0.61", "Si 6.25 -3.68 -0.42", "Si -3.94 0.84 -0.40", "Si -1.64 1.88 -0.58", "Si -1.78 -2.12 -0.38", "Si 4.42 -5.69 -0.28", "Si 0.85 -2.52 -0.25", "Si -0.05 -7.03 -0.34", "Si 2.67 -0.16 -0.12", "Si 1.82 -5.15 -0.28", "Si 1.48 2.18 -0.32", "Ti 8.06 -1.60 -0.38", "Ti 0.92 4.81 -0.28", "Si -3.67 -4.12 -0.28", "Ti 5.78 -2.19 -2.35", "Ti 4.38 1.84 -0.29", "Si -2.80 -6.54 -0.26", "Si 3.09 -1.66 -2.18", "Si -5.78 2.11 0.74", "Ti 7.08 -6.08 -0.34", "Ti -3.71 3.38 -0.27", "Si 4.78 0.47 -2.45", "Si 5.33 -8.08 -0.25", "Si 7.62 -0.21 -2.51"]}}, "as_the_other_functionals_relaxed_it": {"rev-vdW-DF2": {"lattice_longer_by_percent": 0.6, "binding": "2 of its N are each bonded to 1 Ti of the surface; its Ta is bonded to 2 Si of the surface; 1 of its H is bonded to 1 Ti of the surface; 1 of its C is bonded to 1 Ti of the surface. Within the slab 3 Si–Si and 4 Si–Ti bonds opened and 1 Si–Ti and 3 Si–Si bonds formed.", "bond_from_its_N_to_Ti_ang": 2.09}}, "orbital_levels_from_the_vacuum_eV": {"about": "An empty level within 1.2 eV of the vacuum is left out.", "r²SCAN+rVV10": {"free_adsorbate": {"highest_filled": -4.75}}}, "notes_on_the_results": {"doubts": ["It counts as whole, but has 1 Ta–N bond stretched by over 18%, and so has gone part of the way to a reaction."]}, "runs_below": "They are those on the slab with its adsorbate, and any that ran out of memory. The references' had like inputs, and are left out with their warnings. The first steps were stopped after six on purpose, which the DFT code can call a failure.", "run_times": ["relaxations with a learned potential, and not DFT (156 atoms): 78 s on one shared H100.", "search for poses with the learned potential PET-MAD-S 1.6.0 and D3 (156 atoms): 3,151 s on 16 vCPUs (Intel Xeon).", "r²SCAN+rVV10 first steps from several poses in the DFT code, 3 runs (156 atoms): 663 to 3,618 s each on 8 vCPUs (AMD EPYC, Intel Xeon).", "r²SCAN+rVV10 relaxation, 3 runs (156 atoms): 2,645 to 4,161 s each on 8 vCPUs (Intel Xeon).", "r²SCAN+rVV10 single point, 2 runs (156 atoms): 325 to 688 s each on 16 vCPUs (AMD EPYC, Intel Xeon).", "rev-vdW-DF2 relaxation, 2 runs (156 atoms): 1,189 to 1,479 s each on 8 vCPUs (Intel Xeon).", "rev-vdW-DF2 single point, 2 runs (156 atoms): 87 to 140 s each on 16 vCPUs (AMD EPYC, Intel Xeon).", "run in the DFT code that needed more memory, 4 runs: 37 to 528 s each on 8 vCPUs (AMD EPYC, Intel Xeon).", "vdW-DF2 relaxation, 2 runs (156 atoms): 848 to 873 s each on 16 vCPUs (AMD EPYC).", "vdW-DF2 single point, 2 runs (156 atoms): 116 to 174 s each on 16 vCPUs (AMD EPYC, Intel Xeon).", "optB88-vdW relaxation, 2 runs (156 atoms): 755 to 1,673 s each on 8 vCPUs (Intel Xeon).", "optB88-vdW single point, 2 runs (156 atoms): 105 to 652 s each on 16 vCPUs (AMD EPYC, Intel Xeon)."]}